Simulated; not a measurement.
{"formula": "Sc3HfCu2", "space_group": "P4/mmm", "property": "orbital make-up of the electronic states", "method": {"name": "r²SCAN, with Löwdin's projections of the states", "program": "our DFT code", "known_error": "In our tests on 61 crystals, our DFT code and VASP agreed within 0.05 eV on a centre and 1 point on a share nine times in ten, but another choice of orbitals often changes a share by 10 to 60% of itself, and typically moves a centre by 0.1 eV, or by 0.3 for an early metal's d and 0.7 for a metal's p."}, "notes": ["Our DFT code projects the states on free atoms' orbitals, made orthogonal by Löwdin's method, and our own script averages over energy, so counts and shares are approximate.", "A shell's centre is the mean energy of the middle 80% of its filled states, over all its element's atoms, and its marks are the means around their 10% and 90% points. Its count includes its share of the bonds, so a formally empty shell has one too.", "Energies are from the Fermi level, and states are counted down to −12 eV, or −17 for Sc 3d and Hf 5d. A shell may have gaps between its marks, so its centre is a mean and needn't be a level. Weight in a distant band can pull a mark far out, and the centre too.", "Densities of states are of both spins, and are converged to about 5%, except beside narrow peaks and in dips. Those at the Fermi level are averaged over about 0.1 eV, so beside a steep edge they take in its tail.", "The rest of the states lies in shells that aren't named, such as most elements' outer s, or in no orbital, as between the atoms. Most metals' empty p shells aren't projected on, so their neighbours' counts and shares take in part of that weight.", "The d shell of Sc is wide enough to take in part of the neighbours' states, so its weight in the filled states and at the Fermi level can be too high.", "These states are calculated without spin–orbit coupling, which would split Hf 5d."], "caution": "The crystal's structure or ground state is in some doubt; see the notes after the results.", "structure": {"cell": {"a": 3.213, "c": 11.052}, "sites": [["Sc", "1a", 0, 0, 0], ["Sc", "2g", 0, 0, 0.2966], ["Hf", "1d", 0.5, 0.5, 0.5], ["Cu", "2h", 0.5, 0.5, 0.1465]], "relaxed_in": "r²SCAN", "starting_structure": "a calculated one from the Alexandria database"}, "values": {"filled_shells": {"Sc 3d": {"electrons_per_atom": 1.9, "centre_eV": -1.61, "lower_mark_eV": -3.9, "upper_mark_eV": -0.3}, "Hf 5d": {"electrons_per_atom": 3.2, "centre_eV": -1.06, "lower_mark_eV": -2.6, "upper_mark_eV": -0.3}, "Cu 3d": {"electrons_per_atom": 9.7, "centre_eV": -3.39, "lower_mark_eV": -3.8, "upper_mark_eV": -2.8}}, "states_at_the_fermi_level_per_eV_per_atom": 0.8, "mean_states_per_eV_per_atom_in_ranges_from_the_fermi_level": {"−1.5 to 0 eV": 0.83, "−0.3 to 0 eV": 0.82, "0 to 0.3 eV": 0.83, "0 to 1.5 eV": 0.94}, "shares_at_the_fermi_level_percent": {"Sc 3d": 47, "Hf 5d": 22, "Cu 3d": 4, "the rest": 27}, "states_at_the_fermi_level_per_eV_per_atom_of_its_element": {"Sc 3d": 0.75, "Hf 5d": 1.06, "Cu 3d": 0.085}}, "ground_state": {"method": "r²SCAN", "program": "our DFT code", "energy_above_hull_meV_per_atom": 46, "magnetic_order": "antiferromagnetic", "kind_of_order_is_decided_in_this_method": false}, "notes_on_the_results": {"notes": ["Within 1.5 eV of the Fermi level the density of states, per eV and atom and averaged over about 0.1 eV, is highest (1.24) at +0.55 eV. Within 1.5 eV of the Fermi level it is lowest (0.50) at −1.20 eV.", "The remaining notes are on the crystal's structure and ground state.", "The magnetic order is undecided, since the lowest states are too close to rank with confidence. DFT often gives a metal weak moments that the real one lacks, so this one's may not be real."]}, "run_times": {"this_property": ["Our DFT code, r²SCAN single point with density of states, 2 runs (12 atoms, 256 k-points, 1,350-point k-mesh for the density of states, spin-polarised): 43 to 45 s each on 16 vCPUs (AMD EPYC)."]}}